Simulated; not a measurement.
{"formula": "La8Au2C", "space_group": "C2/m", "property": "Mössbauer parameters", "of": {"nucleus": "197Au"}, "method": {"name": "r²SCAN", "program": "dft", "known_error": "Those of linear gold(I) were 11 to 38% too small, and those of square-planar gold(III) up to 1.9 mm/s off, most of all where the measured one is near zero. These runs use the DFT code's usual PAW data, as the ground state did."}, "notes": ["The hyperfine field rests on the calculated magnetic order, leaves out its orbital and dipolar parts, which can be as large, and isn't given as a value. It has hardly been tested at this nucleus, and may be several times off.", "Spin–orbit coupling is left out, which can move the gradients at and beside Au. In our tests it moved some heavy elements' by next to nothing, and Bi's in Bi₂Se₃ by over half.", "The gradients are those of the magnetic state, whose order, uneven filling of the orbitals or slight distortion can give a site a gradient or an asymmetry that the structure's symmetry forbids.", "The line was fitted to shifts from −1.47 to +2.45 mm/s, so one outside that range may be further off.", "The remaining notes are on the crystal's structure and ground state.", "r²SCAN can give a metal moments that are too large, or that the real one lacks, and can choose the wrong order."], "structure": {"cell": {"a": 19.222, "b": 3.954, "c": 9.366, "beta": 94.43}, "sites": [["La", "4i", 0.0924, 0, 0.528], ["La", "4i", 0.1346, 0, 0.9863], ["La", "4i", 0.2824, 0, 0.6651], ["La", "4i", 0.4835, 0, 0.8072], ["Au", "4i", 0.3329, 0, 0.2588], ["C", "2a", 0, 0, 0]], "relaxed_in": "r²SCAN", "starting_structure": "a calculated one from the Alexandria database"}, "values": {"sites": {"Au": {"isomer_shift_mm_per_s": null, "quadrupole_splitting_mm_per_s": 2.41, "Vzz_1e21_V_per_m2": 22.3, "asymmetry": 0.36, "Vzz_axis": "along b", "contact_hyperfine_field_T": null}}}, "ground_state": {"method": "r²SCAN", "program": "dft", "energy_above_hull_meV_per_atom": null, "magnetic_order": "antiferromagnetic"}, "notes_on_the_results": {"notes": ["The parameters are for atoms at rest. Velocities are for the γ ray of 77.3 keV. The splitting has the sign of eQVzz, for the ground level's tabulated quadrupole moment Q of +547 mb (Stone, IAEA, INDC(NDS)-0833, 2021).", "At Au the isomer shift comes out as +7.74 mm/s.", "At Au the calculation gives a contact hyperfine field of size 55.6 T.", "By Löwdin's projections in the DFT code, Au's d orbitals hold 9.53 electrons, and dxy + dx²−y² − (dxz + dyz)/2 − dz² is 0.00, with z along the axis of Vzz. These counts move charge from anions to cations, so they compare only between sites with like neighbours, and to about 0.03 electron. A positive imbalance makes Vzz more positive, but uneven p orbitals, which aren't counted, often outweigh it.", "The isomer shift is against a source in Pt, from the density at the nucleus by a straight line that is fitted to the measured shifts of 12 sites. It misses those by nearly a fifth of their range, so the shift isn't given as a value.", "The remaining notes are on the crystal's structure and ground state.", "We don't give the energy above the hull, which is in doubt."]}, "run_times": {"this_property": ["r²SCAN single point with electric field gradients (22 atoms, 320 k-points, spin-polarised): 5.9 min on 16 vCPUs (Intel Xeon).", "r²SCAN single point with electric field gradients on a coarser k-mesh as a check (22 atoms, 135 k-points, spin-polarised): 2.8 min on 16 vCPUs (Intel Xeon).", "r²SCAN single point (22 atoms, 135 k-points, spin-polarised): 14 min on 16 vCPUs (AMD EPYC).", "Together these used 6.2 vCPU-hours."]}}